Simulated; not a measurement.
{"formula": "ThCoGa", "space_group": "P-62m", "property": "optical response and colour of a metal", "method": {"name": "r²SCAN", "program": "dft", "known_error": "In our tests on 21 metals, its reflectance near 633 nm missed the measured one by 4 percentage points in the median, but by 19 to 28 in copper, TiN and AuAl₂, and in an earlier test by 38 in VN."}, "notes": ["The spectrum is that of independent particles, without local fields or spin–orbit coupling. The free electrons' damping isn't calculated, but taken as 0.1 eV. The transitions between bands are smeared by 0.1 eV, and their lifetimes, which would smooth peaks and dips, are left out.", "A reflectance is a flat surface's at normal incidence, and the colour is that of its mirror reflection in daylight. They and ε are means over polarisations. The film is free-standing and has that mean ε, and the sunlight is AM1.5G. The sphere is far smaller than the wavelength, and a value for a range is a mean over photon energy.", "The lowest plasmon is taken as the first energy at which ε₁ rises through zero with an ε₂ under 2, or under 5 if that zero is sharp. The strongest peak of energy loss can lie far higher. Over 8 eV ε₁ often grazes zero, so the plasmon can be many eV wide, and another zero could have counted. Its energy hasn't been tested against measurement.", "The remaining notes are on the crystal's structure and ground state.", "r²SCAN puts the magnetic metals Cr, Fe and Co too low in energy beside many of their compounds, so one that has been made can seem unstable, most of all where that element is among its competing phases."], "values": {"unscreened_plasma_energy_of_free_electrons_eV": 3.15, "least_unscreened_plasma_energy_over_polarisations_eV": 2.74, "polarisation_of_plasmon_and_onset": "along c", "lowest_plasmon_eV": 15.09, "interband_onset_eV": null, "reflectance_percent": {"450 nm": 56, "550 nm": 55, "633 nm": 57, "650 nm": 57}, "permittivity_at_633_nm": {"ε1": 0.76, "ε2": 25}, "interband_ε2": {"0.5 eV": 101, "0.75 eV": 46, "1 eV": 38, "1.25 eV": 38, "1.5 eV": 32, "2 eV": 24, "3 eV": 19, "5 eV": 10}, "colour_CIELAB": {"L*": 79, "a*": 2, "b*": -1, "C*": 2}, "sunlight_absorbed_by_an_opaque_piece_percent": 40, "daylight_through_a_10_nm_film_percent": 19, "width_of_hyperbolic_range_eV": 0.0, "absorption_of_a_small_sphere_in_water_um2_per_um3": {"400 to 700 nm": 11, "700 to 1350 nm": 4.2}, "mean_interband_ε2_from_800_to_2500_nm": 46}, "structure": {"cell": {"a": 6.957, "c": 3.979}, "sites": [["Th", "3f", 0.4199, 0, 0], ["Co", "1a", 0, 0, 0], ["Co", "2d", "1/3", "2/3", 0.5], ["Ga", "3g", 0.7715, 0, 0.5]], "relaxed_in": "r²SCAN", "starting_structure": "a calculated one from the Open Quantum Materials Database"}, "ground_state": {"method": "r²SCAN", "program": "dft", "energy_above_hull_meV_per_atom": 25, "magnetic_order": "none"}, "notes_on_the_results": {"notes": ["The free electrons' plasma energy is 3.15 eV (2.7 across c and 3.8 along c). The plasmon is given for light polarised along c, where the crystal conducts best. That polarisation's ε₁ first rises through zero at 1.73 eV, but with an ε₂ of 22 that is too damped to count as a plasmon. The lowest zero that is sharp, or has little loss, is the plasmon at 15.09 eV.", "For light polarised along c, the ε₂ of the transitions between bands is already over 1 at 0.3 eV, the lowest energy that is looked at, so no onset is given. A clear window, in which it stays under 1 just above the plasmon, is looked for only where the plasmon lies under 5 eV.", "At 633 nm, by axis, ε is 1.9 + 25i across c and −1.5 + 25i along c. Depending on the polarisation, it reflects 56% across c and 59% along c, a contrast of 2 points by the unrounded values.", "The absorption of a small sphere of it in water has no strong, clear peak between 0.5 and 5 eV, but rises to 52 μm² per μm³ by 5 eV. The sphere's plasmon needs ε₁ near −3.5 and a small ε₂.", "From 0.89 eV to 1.73 eV, ε₁ is negative for one polarisation and positive for another, and that is the widest of several such stretches. But to count as hyperbolic it has to be larger in size than ε₂ in both, and no such range is 0.05 eV wide. Within that stretch it comes nearest at 1.44 eV, where ε is 7.0 + 33i across c and −6.7 + 30i along c.", "The remaining notes are on the crystal's structure and ground state.", "The crystal lies 25 meV per atom above another structure of this formula, one built by analogy with a form of CeCoGa, in space group C2/m."]}, "run_times": {"this_property": ["r²SCAN single point with independent-particle optics (9 atoms, 539 k-points, 100 empty bands): 80 min on 4 vCPUs (AMD EPYC)."]}}